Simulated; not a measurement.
{"formula": "PaO(AsO4)", "space_group": "C2/c", "property": "band gap", "method": {"name": "HSE06, without phonons or spin–orbit coupling, but for the values that name the coupling", "program": "dft", "known_error": "In our three tests on gaps that end in an empty f level, HSE06 without spin–orbit coupling lay 0 to 1.1 eV above the measured optical gap."}, "notes": ["The change that spin–orbit coupling makes to the gap is from HSE06 made self-consistent with it.", "Coordinates of k are in the reciprocal axes of the conventional cell.", "The remaining notes are on the crystal's structure and ground state.", "Few compounds of Pa have been made, so a missing competing phase is likelier than usual."], "structure": {"cell": {"a": 8.311, "b": 8.014, "c": 8.143, "beta": 120.06}, "sites": [["Pa", "4a", 0, 0, 0], ["As", "4e", 0, 0.3854, 0.25], ["O", "4e", 0, 0.9408, 0.25], ["O", "8f", -0.0097, 0.2632, 0.0759], ["O", "8f", 0.1916, 0.504, 0.34]], "relaxed_in": "r²SCAN", "starting_structure": "a calculated one from the Alexandria database"}, "values": {"band_gap_eV": 5.07, "gap_type": "indirect", "valence_top_at": "zone-boundary point k = (0.5, 0.5, 0)", "conduction_bottom_at": "zone-boundary point k = (0, 1, 0)", "least_direct_gap_eV": 5.1, "least_direct_gap_at": "zone-boundary point k = (0, 1, 0)", "band_gap_with_spin_orbit_eV": 4.78, "gap_type_with_spin_orbit": "direct, or nearly so", "least_direct_gap_with_spin_orbit_eV": 4.78}, "ground_state": {"method": "r²SCAN", "program": "dft", "energy_above_hull_meV_per_atom": 0, "band_gap_eV": 3.51, "band_gap_with_spin_orbit_eV": 3.2, "magnetic_order": "none"}, "run_times": {"this_property": ["HSE06 single point with band energies, 2 runs (14 atoms): 46 s (18 k-points, bands at 2 k-points) and 91 s (32 k-points, bands at 4 k-points) on 16 vCPUs (Intel Xeon).", "HSE06+SOC single point with band energies (14 atoms, 18 k-points, bands at 2 k-points): 5.0 min on 16 vCPUs (Intel Xeon).", "Together these used 1.9 vCPU-hours."]}}